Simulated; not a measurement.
{"formula": "K4I2O9", "space_group": "P6_3/mmc", "property": "orbital make-up of the electronic states", "method": {"name": "r²SCAN, with Löwdin's projections of the states", "program": "our DFT code", "known_error": "In our tests on 61 crystals, our DFT code and VASP agreed within 0.05 eV on a centre and 1 point on a share nine times in ten, but another choice of orbitals often changes a share by 10 to 60% of itself, and typically moves a centre by 0.1 eV, or by 0.3 for an early metal's d and 0.7 for a metal's p."}, "notes": ["Our DFT code projects the states on free atoms' orbitals, made orthogonal by Löwdin's method, and our own script averages over energy, so counts and shares are approximate.", "A shell's centre is the mean energy of the middle 80% of its filled states, over all its element's atoms, and its marks are the means around their 10% and 90% points. Its count includes its share of the bonds, so a formally empty shell has one too.", "What a shell has below the lowest energy that is counted, as in the 2s bands of N, O and F, is left out, so its count can be short.", "Energies are from the valence-band top, and states are counted down to −12 eV, or −17 for K 3p. A shell may have gaps between its marks, so its centre is a mean and needn't be a level. Weight in a distant band can pull a mark far out, and the centre too.", "The shares of the highest filled and the lowest empty state are means over any states that are degenerate with them. Those within 0.3 eV can differ, since a flatter band nearby can outweigh that state.", "These states are calculated without spin–orbit coupling, which would split I 5p.", "The remaining notes are on the crystal's structure and ground state.", "The gap in r²SCAN is typically 20 to 30% too narrow, by our tests."], "caution": "Some of these results are doubtful; see the notes after them.", "values": {"filled_shells": {"K 3p": {"electrons_per_atom": 6.0, "centre_eV": -11.43, "lower_mark_eV": -11.9, "upper_mark_eV": -10.6}, "I 5p": {"electrons_per_atom": 1.5, "centre_eV": -5.63, "lower_mark_eV": -7.1, "upper_mark_eV": -4.5}, "O 2p": {"electrons_per_atom": 5.0, "centre_eV": -2.0, "lower_mark_eV": -5.7, "upper_mark_eV": -0.5}}, "shares_within_0.3_eV_of_the_valence_band_top_percent": {"O 2p": 99, "the rest": 1}, "shares_within_0.3_eV_of_the_conduction_band_bottom_percent": {"O 2p": 49, "I 5p": 1, "the rest": 50}, "shares_of_the_highest_filled_state_percent": {"O 2p": 99, "the rest": 1}, "shares_of_the_lowest_empty_state_percent": {"O 2p": 45, "I 5p": 1, "the rest": 55}}, "structure": {"cell": {"a": 6.102, "c": 15.942}, "sites": [["K", "2a", 0, 0, 0], ["K", "2b", 0, 0, 0.25], ["K", "4f", "1/3", "2/3", 0.1104], ["I", "4f", "1/3", "2/3", 0.6595], ["O", "6h", 0.5315, 0.063, 0.25], ["O", "12k", 0.1828, 0.3656, 0.6066]], "relaxed_in": "r²SCAN", "starting_structure": "a measured one from the Crystallography Open Database"}, "ground_state": {"method": "r²SCAN", "program": "our DFT code", "energy_above_hull_meV_per_atom": 0, "magnetic_order": "none"}, "notes_on_the_results": {"notes": ["The highest energy at which K 3p holds most of the states is −10.21 eV, and the next band begins 0.50 eV above that.", "The rest of the states lies in shells that aren't named, such as most elements' outer s, or in no orbital, as between the atoms. At the conduction-band bottom it is so large that the named shells are a poor description. Most metals' empty p shells aren't projected on, so their neighbours' counts and shares take in part of that weight."]}, "run_times": {"this_property": ["Our DFT code, r²SCAN single point with density of states (30 atoms, 75 k-points, 484-point k-mesh for the density of states): 59 s on 16 vCPUs (AMD EPYC)."]}}